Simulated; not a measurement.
{"formula": "TbPtSn", "space_group": "Pnma", "property": "relaxed structure and formation energy", "method": {"name": "r²SCAN", "program": "our DFT code", "known_error": "On compounds of trivalent lanthanides with 4f in the core in our tests, it missed measured volumes by 1.5% and five formation enthalpies by 0.1 eV per atom on average. Its competing phases and elements may have used any of our builds. Put on one zero, their energies agreed within 0.13 meV per atom in nine of ten, but about one magnetic run in fifty ended in another state."}, "notes": ["A learned potential took the relaxation's first steps, and DFT finished it. No distortion of lower symmetry was looked for, except any that an order of spins or orbitals brings, so the crystal may be unstable against one.", "The values with spin–orbit coupling rest on a further run, with no atom moved. All the others leave it out. In our tests on six compounds, our DFT code and VASP differed by 0.01 eV per atom on average in the coupling's effect on the formation energy. The coupling's change in the states at the Fermi level is from a coarse mesh of k-points, which in our tests left it up to 0.06 per eV per atom off.", "The hull is built from a list of measured and predicted phases of these elements, in the same method. Most of those were relaxed by a learned potential and then loosely by DFT, which in a few left the potential's cell as it was.", "The states at the Fermi level are averaged over about 0.1 eV.", "A real form can lie above another if it is made at high pressure or temperature. DFT can also misrank two forms, as r²SCAN puts rutile above anatase, and hcp Co above bcc.", "Tb is calculated as trivalent, with its 4f electrons held in the core, so their moment and levels are left out. Its PAW file is pslibrary's, regenerated with an added f projector that was set by agreement with VASP.", "Holding 4f in the core leaves false steps in formation energy from one lanthanide to the next. The energy above the hull mostly cancels these steps. r²SCAN puts grey tin, the reference for Sn, about 0.1 eV per atom too far below white tin, the metal (against the real difference in Mehl et al., arXiv:2010.07168). So a metal's formation energy can be about 0.1 eV too high for each Sn atom, as our fit to measured intermetallics also finds, with a wide scatter. That changes its energy above the hull only where elemental Sn is a competing phase. A frozen 4f shell overstates the lanthanides' contraction.", "Its values with spin–orbit coupling are our DFT code's without it, plus the changes that VASP finds in r²SCAN, since our DFT code can't add it with our PAW files that hold 4f electrons in the core."], "structure": {"cell": {"a": 7.228, "b": 4.545, "c": 7.994}, "sites": [["Tb", "4c", 0.0111, 0.25, 0.1957], ["Pt", "4c", 0.2837, 0.25, 0.9097], ["Sn", "4c", 0.1773, 0.25, 0.5846]], "relaxed_in": "r²SCAN", "before_relaxation": {"source": "a calculated one from the Materials Project", "space_group": "Pnma", "cell": {"a": 7.179, "b": 4.492, "c": 7.928}, "sites": [["Tb", "4c", 0.0123, 0.25, 0.1944], ["Pt", "4c", 0.2831, 0.25, 0.9077], ["Sn", "4c", 0.1752, 0.25, 0.5832]]}}, "values": {"formation_energy_eV_per_atom": -1.178, "energy_above_hull_meV_per_atom": 21, "band_gap_eV": 0.0, "states_at_fermi_level_per_eV_per_atom": 0.44, "unenhanced_sommerfeld_coefficient_mJ_per_K2_per_mol_of_atoms": 1.04, "density_g_per_cm3": 11.96, "volume_Å3_per_atom": 21.89, "magnetic_order_without_4f_moments": "none", "formation_energy_with_spin_orbit_eV_per_atom": -1.159, "band_gap_with_spin_orbit_eV": 0.0, "states_at_fermi_level_with_spin_orbit_per_eV_per_atom": 0.47, "dimensions_of_bonding": 3, "is_polar": false, "nearest_neighbours_Å": {"Pt–Sn": 2.68, "Tb–Pt": 3.02}, "neighbours": {"Tb": "6 Pt at 3.02 to 3.56 Å, 6 Sn at 3.18 to 3.33 Å and 2 Tb at 3.72 Å", "Pt": "4 Sn (2 at 2.68, 1 at 2.71 and 1 at 2.84 Å) and 6 Tb at 3.02 to 3.56 Å", "Sn": "4 Pt (2 at 2.68, 1 at 2.71 and 1 at 2.84 Å) and 6 Tb at 3.18 to 3.33 Å"}, "shortest_distances_of_other_pairs_Å": {"Sn–Sn": 3.68}, "lowest_mixture_of_other_formulas": [{"formula": "Tb2Pt2Sn", "space_group": "P4/mbm", "share_of_atoms": 0.556, "formation_energy_eV_per_atom": -1.235, "structure_is_by_analogy": true}, {"formula": "TbPtSn2", "space_group": "Immm", "share_of_atoms": 0.444, "formation_energy_eV_per_atom": -0.825, "structure_is_by_analogy": true}], "energy_above_that_mixture_meV_per_atom": -125}, "notes_on_the_results": {"notes": ["The formation energy is relative to hcp Tb (taken without spin, though weak 5d moments would lower that metal by about 20 meV per atom in r²SCAN with 4f frozen), fcc Pt and grey Sn.", "The crystal lies 21 meV per atom above another structure of this formula, one from the Materials Project in space group P-62m. That structure has a formation energy of −1.199 eV per atom and 21.7 Å³ per atom, and is listed with 9 atoms in its primitive cell. On its own mesh of k-points, that structure's gap is zero in r²SCAN. The Materials Project or the COD lists a sample in that space group.", "The relaxed crystal is itself among the listed phases, one from the Materials Project, and the Materials Project or the COD lists a sample in its space group.", "No lower state came from starting with parallel or opposed spins."]}, "run_times": {"relaxation_and_ground_state": ["Our DFT code, r²SCAN single point, 8 runs (12 atoms): from 12 s (128 k-points, light settings) to 34 s (128 k-points, spin-polarised, light settings) on 4 vCPUs (AMD EPYC), summing to 3.3 min.", "Our DFT code, r²SCAN single point, 3 runs (spin-polarised, light settings): from 11 s (12 atoms, 128 k-points) to 33 s (24 atoms, 64 k-points) on 16 vCPUs, summing to 68 s.", "Our DFT code, r²SCAN relaxation (12 atoms, 144 k-points, 5 steps): 14 s on 16 vCPUs (AMD EPYC).", "Our DFT code, r²SCAN single point with band energies (12 atoms, 168 k-points, bands at 174 k-points): 13 s on 16 vCPUs (AMD EPYC)."]}}